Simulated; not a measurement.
{"formula": "Fe2HfSi", "space_group": "Cmcm", "property": "relaxed structure and formation energy", "method": {"name": "r²SCAN", "program": "dft", "known_error": "On magnetic metals in our tests, it missed measured formation enthalpies by 0.08 eV per atom and volumes by 2% on average. Its competing phases and elements may have used any of our builds. Put on one zero, their energies agreed within 0.13 meV per atom in nine of ten, but about one magnetic run in fifty ended in another state."}, "notes": ["A learned potential took the relaxation's first steps, and DFT finished it. No distortion of lower symmetry was looked for, except any that an order of spins or orbitals brings, so the crystal may be unstable against one.", "The values with spin–orbit coupling rest on a further run, with no atom moved and the spins started along c. All the others leave it out.", "The hull is built from a list of measured and predicted phases of these elements, in the same method. Most of those were relaxed by a learned potential and then loosely by DFT, which in a few left the potential's cell as it was.", "In our tests the cohesive energies of 22 transition metals missed by 0.4 eV per atom on average, and a compound carries its elements' errors in proportion.", "The states at the Fermi level are averaged over about 0.1 eV.", "The formation energy is relative to ferromagnetic bcc Fe, hcp Hf and diamond Si.", "r²SCAN puts the magnetic metals Cr, Fe and Co too low in energy beside many of their compounds, so one that has been made can seem unstable, most of all where that element is among its competing phases. In our tests, the formation energies of CoSb, Co₂P, Zr₂Co, HfCo₂, FeGe, FeSi and Cr₃Si lay about 0.1 to 0.2 eV per atom above measured ones, but those of Pt's alloys with Cr or Fe (CrPt₃, FePt, FePt₃ and Fe₃Pt) lay about as far below.", "r²SCAN can give a metal moments that are too large, or that the real one lacks, and can choose the wrong order."], "values": {"formation_energy_eV_per_atom": -0.41, "energy_above_hull_meV_per_atom": 104, "cohesive_energy_eV_per_atom": 5.5, "band_gap_eV": 0.0, "states_at_fermi_level_per_eV_per_atom": 0.48, "unenhanced_sommerfeld_coefficient_mJ_per_K2_per_mol_of_atoms": 1.13, "density_g_per_cm3": 9.35, "volume_Å3_per_atom": 14.13, "magnetic_order": "antiferromagnetic", "kind_of_order_is_decided_in_this_method": true, "net_moment_μB_per_formula_unit": 0.0, "formation_energy_with_spin_orbit_eV_per_atom": -0.412, "band_gap_with_spin_orbit_eV": 0.0, "states_at_fermi_level_with_spin_orbit_per_eV_per_atom": 0.48, "dimensions_of_bonding": 3, "is_polar": false, "nearest_neighbours_Å": {"Fe–Si": 2.34, "Hf–Si": 2.69}, "neighbours": {"Fe": "3 Si (2 at 2.34 and 1 at 2.39 Å), 4 Fe (2 at 2.68, 1 at 2.84 and 1 at 2.92 Å) and 5 Hf (2 at 2.84, 2 at 2.88 and 1 at 3.29 Å)", "Hf": "3 Si (1 at 2.69 and 2 at 2.72 Å), 10 Fe (4 at 2.84, 4 at 2.88 and 2 at 3.29 Å) and 4 Hf (2 at 3.34 and 2 at 3.62 Å)", "Si": "6 Fe (4 at 2.34 and 2 at 2.39 Å) and 3 Hf (1 at 2.69 and 2 at 2.72 Å)"}, "shortest_distances_of_other_pairs_Å": {"Si–Si": 3.34}, "lowest_mixture_of_other_formulas": [{"formula": "HfFeSi", "space_group": "Pnma", "share_of_atoms": 0.75, "formation_energy_eV_per_atom": -0.685, "structure_is_from": "our own calculations"}, {"formula": "Fe", "share_of_atoms": 0.25}], "energy_above_that_mixture_meV_per_atom": 104}, "structure": {"cell": {"a": 3.335, "b": 9.671, "c": 7.011}, "sites": [["Fe", "8f", 0, 0.147, 0.0476], ["Hf", "4c", 0, 0.454, 0.25], ["Si", "4c", 0, 0.7321, 0.25]], "relaxed_in": "r²SCAN", "before_relaxation": {"source": "a calculated one from the Alexandria database", "space_group": "Cmcm", "cell": {"a": 3.351, "b": 9.611, "c": 6.854}, "sites": [["Fe", "8f", 0, 0.1434, 0.0507], ["Hf", "4c", 0, 0.4515, 0.25], ["Si", "4c", 0, 0.7314, 0.25]]}}, "notes_on_the_results": {"notes": ["Another structure of this formula, one built by analogy with a form of Fe₂TiSi, in space group Fm-3m, lies 85 meV per atom above the crystal."]}, "run_times": {"relaxation_and_ground_state": ["The learned potential PET-OMat, first guess at the structure, which DFT may not use (8 atoms): 8 s on 4 vCPUs (Intel Xeon).", "r²SCAN single point, 10 runs (8 atoms): from 10 s (288 k-points, light settings) to 74 s (288 k-points, spin-polarised, light settings) on 4 vCPUs (Intel Xeon), summing to 4.2 min.", "r²SCAN single point, 11 runs (spin-polarised): from 5 s (16 atoms, 120 k-points, light settings) to 14 s (16 atoms, 144 k-points, light settings) on 16 vCPUs (AMD EPYC), summing to 1.9 min.", "r²SCAN relaxation, 3 runs (8 atoms, 400 k-points, spin-polarised): from 18 s (6 steps) to 26 s (7 steps) on 16 vCPUs, summing to 63 s.", "r²SCAN single point (8 atoms, 240 k-points, spin-polarised, light settings): 58 s on 4 vCPUs (Intel Xeon).", "r²SCAN single point with band energies (8 atoms, 750 k-points, bands at 497 k-points, spin-polarised): 22 s on 16 vCPUs (AMD EPYC).", "r²SCAN single point with density of states (8 atoms, 162 k-points, 1,296-point k-mesh for the density of states, spin-polarised): 11 s on 16 vCPUs (Intel Xeon).", "r²SCAN+SOC single point with density of states (8 atoms, 162 k-points, 1,296-point k-mesh for the density of states): 34 s on 16 vCPUs (AMD EPYC).", "Together these used 86 vCPU-minutes."]}}